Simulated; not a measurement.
{"material": "amorphous As₃₀S₇₀", "family": "infrared chalcogenide glasses", "design": {"base": "S", "second": "As", "second_percent": 30, "third": null, "third_percent": 0, "fourth": null, "fourth_percent": 0}, "nominal_atomic_percent": {"As": 30.0, "S": 70.0}, "method": "One cell of this glass, which learned potentials quenched from the melt and DFT then relaxed. One cell's values scatter about the glass's. The melts were cooled under a load, which was chosen to bring six trial glasses near their measured densities. So fast a quench leaves more disorder than a real glass has, and the composition may really crystallise or unmix. VASP then calculated the cells in r²SCAN+rVV10 at one k-point, without spin. A cell counts as relaxed if no force is over 0.15 eV/Å. A learned potential proposes how the ions follow a strain or a field, and directions in which it slides are pinned. That can leave one cell's modulus a fifth too high. The moduli are Voigt's averages, an upper bound. Neighbours are counted within 0.4 Å of the sum of their covalent radii but not across four-membered rings, and their means are over the atoms. The mean bond length averages each kind of bond's median. The formation energy is from the elements' crystals and molecules, whose runs had their own cutoff and k-meshes, with no correction. The electrons' responses are plain r²SCAN's. The spectrum is of independent electrons on a finer mesh, with the empty bands raised by HSE06's shift. Tauc's line is fitted where α is 100,000 to 400,000 per cm. The index is at 1550 nm, from that spectrum alone. The index leaves out the defects' absorption, below the Tauc gap or under 0.25 eV in r²SCAN. A nearly gapless cell's index can be a fifth from the others'.", "check_against_measurements": {"summary": "Against measurements on chalcogenide films and glasses, this method's mean error, and its root-mean-square error in a change, were: density 3% low and 4% (32 cases, and 1 with no value); Young's modulus 14% low and 20% (32 cases); index 7% high and 11% (18 cases); dielectric constant κ 4% high and 24% (8 cases, and 2 with no value); Tauc gap 22% low and 29% (27 cases). Over amorphous materials of all sorts, they were 1% high and 2% for 50 bond lengths, and 1% high and 13% for 53 coordination numbers. Between like materials the Tauc gap did no better than predicting no change. There were too few cases to judge dielectric constant κ. No formation energy or thermal conductivity was compared.", "properties": {"density": {"bar": "met", "least_change_taken_as_resolved": "10%"}, "Young's modulus": {"bar": "missed, with an error in a change of 20%, against a bar of 13% and 44% for predicting no change", "least_change_taken_as_resolved": "22%"}, "refractive index": {"bar": "missed, with an error in a change of 11%, against a bar of 3.5% and 22% for predicting no change", "least_change_taken_as_resolved": "13%"}, "mean bond length": {"bar": "missed, with an error in a change of 2.7% among films, against a bar of 2% and 22% for predicting no change", "least_change_taken_as_resolved": "4%"}, "mean coordination number": {"bar": "missed, with an error in a change of 13% (15% among films), against a bar of 10% and 69% for predicting no change", "least_change_taken_as_resolved": "17%"}}, "failed": {"Tauc gap, between like materials": "an error in a change of 29%, against a bar of 9% and 24% for predicting no change"}}, "atoms_in_the_cell": {"As": 30, "S": 70}, "density_g_per_cm3": 2.694, "youngs_modulus_gpa": 11.239, "mean_coordination": 2.3, "mean_bond_length_angstrom": 2.232, "formation_energy_ev_per_atom": -0.033, "static_dielectric_constant": 6.717, "refractive_index": 2.276, "tauc_gap_ev": 2.35, "bulk_modulus_gpa": 8.81, "shear_modulus_gpa": 4.365, "electronic_dielectric_constant": 5.165, "hse06_gap_between_levels_at_gamma_ev": 2.624, "failures": [], "structure_from_the_learned_potential": {"cubic_cell_side_angstrom": 13.993, "positions_angstrom": {"As": [[9.538, 1.149, 6.711], [9.902, 5.952, 2.575], [10.772, 12.206, 10.682], [4.229, 4.064, 10.982], [9.755, 8.872, 9.564], [12.881, 12.11, 13.096], [7.444, 11.215, 10.329], [4.119, 9.628, 1.797], [1.688, 7.95, 4.907], [2.588, 6.684, 9.282], [6.232, 0.066, 4.259], [10.397, 6.114, 5.69], [13.186, 7.279, 12.416], [1.617, 9.936, 13.105], [9.537, 3.142, 0.463], [9.632, 3.138, 9.175], [1.914, 10.219, 8.642], [6.869, 4.168, 12.694], [1.322, 1.318, 10.01], [8.476, 13.875, 1.636], [12.43, 7.99, 3.451], [5.326, 2.991, 1.923], [3.615, 5.588, 5.712], [12.236, 6.677, 9.151], [13.188, 2.96, 13.944], [5.536, 6.37, 1.115], [0.618, 10.574, 2.457], [11.181, 1.659, 2.797], [12.68, 10.947, 8.286], [2.616, 0.596, 2.866]], "S": [[9.567, 9.371, 0.09], [4.407, 7.894, 8.535], [13.72, 12.973, 8.637], [3.618, 12.743, 10.075], [7.099, 12.088, 5.013], [1.479, 6.096, 6.231], [11.201, 4.757, 4.053], [2.984, 3.735, 4.542], [8.764, 12.412, 11.741], [5.684, 11.139, 11.802], [9.13, 4.165, 12.487], [0.905, 11.802, 12.039], [8.335, 4.364, 1.97], [13.943, 12.765, 2.32], [1.887, 1.206, 12.26], [1.678, 3.408, 9.159], [0.736, 6.14, 13.653], [4.21, 1.074, 1.339], [12.03, 7.726, 5.662], [11.309, 11.457, 6.536], [4.905, 3.106, 4.19], [8.759, 6.887, 4.269], [7.814, 8.988, 10.716], [3.375, 0.584, 9.275], [0.526, 7.226, 3.099], [8.985, 9.235, 7.426], [4.138, 7.945, 0.272], [11.661, 10.555, 11.98], [6.474, 6.34, 13.044], [13.797, 9.694, 0.513], [12.002, 13.78, 11.737], [6.544, 13.526, 7.675], [9.939, 6.621, 9.481], [4.967, 13.023, 11.701], [8.115, 8.37, 1.306], [10.73, 13.796, 1.558], [0.517, 13.717, 6.899], [6.053, 10.843, 1.403], [11.838, 0.335, 4.537], [9.465, 11.223, 7.381], [3.682, 3.707, 8.806], [11.954, 3.187, 8.937], [3.456, 9.17, 7.27], [9.636, 0.885, 9.001], [5.893, 11.868, 6.656], [7.423, 9.822, 2.536], [1.48, 8.506, 10.076], [13.758, 4.926, 0.985], [8.944, 3.323, 7.032], [13.031, 5.576, 10.923], [4.018, 4.612, 1.048], [9.934, 7.723, 12.958], [8.051, 1.479, 0.082], [0.288, 9.95, 7.071], [2.315, 11.751, 4.99], [12.754, 10.245, 3.688], [1.42, 2.888, 13.265], [6.453, 4.26, 10.465], [3.092, 11.1, 0.431], [12.405, 4.815, 7.824], [11.496, 6.705, 13.83], [5.913, 1.004, 6.356], [2.435, 12.984, 6.665], [3.692, 7.228, 4.118], [3.546, 6.212, 11.262], [3.605, 12.591, 3.656], [8.214, 1.034, 3.602], [11.74, 1.548, 6.177], [1.382, 13.701, 1.205], [13.287, 2.12, 2.08]]}}, "structure_relaxed_by_dft": {"cubic_cell_side_angstrom": 14.041, "positions_angstrom": {"As": [[9.965, 0.973, 6.554], [9.843, 5.953, 2.524], [10.667, 11.983, 10.697], [4.155, 4.542, 11.371], [9.737, 8.943, 9.315], [12.929, 11.877, 12.991], [7.45, 11.207, 10.341], [4.191, 9.721, 1.951], [1.739, 8.308, 4.903], [2.778, 7.009, 9.323], [6.768, 13.394, 3.686], [10.406, 6.223, 5.662], [13.151, 7.207, 12.331], [1.728, 9.826, 13.17], [9.365, 3.002, 0.959], [9.93, 2.914, 9.075], [1.74, 10.515, 8.725], [6.684, 3.871, 13.18], [1.592, 1.302, 9.995], [9.064, 13.429, 1.269], [12.539, 7.95, 3.529], [4.947, 3.083, 2.67], [3.261, 5.715, 5.969], [12.231, 6.705, 9.091], [13.338, 3.196, 13.98], [5.39, 6.338, 1.544], [0.69, 10.452, 2.399], [11.392, 1.551, 2.784], [12.627, 11.33, 8.137], [2.331, 0.657, 2.906]], "S": [[9.562, 9.134, 13.942], [4.401, 8.447, 8.565], [13.691, 13.337, 8.526], [3.864, 13.015, 9.873], [6.583, 11.606, 5.144], [1.37, 6.798, 6.589], [11.276, 4.931, 4.019], [2.206, 4.113, 4.734], [8.75, 12.21, 11.928], [5.543, 10.939, 11.612], [8.932, 3.852, 12.953], [0.963, 11.639, 12.019], [8.19, 4.337, 2.38], [13.975, 12.614, 2.176], [1.331, 1.016, 12.283], [1.607, 3.546, 9.544], [0.9, 6.184, 13.343], [4.036, 1.29, 1.583], [12.081, 7.796, 5.755], [11.235, 11.719, 6.364], [3.823, 2.875, 4.718], [8.961, 7.221, 4.146], [7.844, 8.963, 10.555], [3.845, 0.993, 9.625], [0.609, 7.178, 3.277], [8.917, 9.431, 7.211], [4.086, 7.934, 0.567], [11.733, 10.305, 11.841], [6.221, 6.058, 13.479], [13.914, 9.522, 0.46], [12.1, 13.511, 11.556], [6.808, 0.039, 7.052], [9.914, 6.703, 9.216], [4.813, 12.797, 11.773], [8.094, 8.263, 1.199], [11.186, 0.067, 1.062], [0.594, 0.048, 6.879], [6.119, 10.817, 1.301], [12.427, 0.307, 4.394], [9.407, 11.413, 7.237], [3.588, 3.953, 9.245], [12.23, 3.186, 8.713], [3.402, 9.681, 7.325], [10.133, 0.671, 8.841], [5.647, 12.441, 6.76], [7.543, 9.802, 2.384], [1.356, 8.684, 9.991], [0.096, 5.14, 0.846], [9.164, 3.084, 6.963], [12.762, 5.49, 10.881], [3.786, 4.695, 1.608], [9.994, 7.442, 12.944], [7.842, 1.333, 1.04], [0.23, 10.283, 7.01], [2.371, 12.02, 5.112], [12.876, 10.206, 3.674], [1.447, 2.727, 13.379], [6.347, 4.084, 10.953], [3.029, 11.09, 0.558], [12.473, 4.9, 7.668], [11.625, 6.578, 13.898], [6.492, 0.998, 5.236], [2.498, 13.29, 6.759], [3.769, 7.384, 4.476], [4.042, 6.818, 11.201], [3.532, 12.869, 3.672], [9.034, 13.158, 3.534], [12.066, 1.632, 5.915], [1.269, 13.715, 1.138], [13.356, 2.507, 2.117]]}}, "run_times": ["melt and quench on a learned NEP in LAMMPS, and an anneal on PET-MAD-S 1.6, 6 runs (100 atoms): 1,363 to 1,432 s each on 4 vCPUs (AMD EPYC).", "r²SCAN+rVV10 relaxation in VASP, 6 runs (100 atoms): 926 to 1,397 s each on 16 vCPUs (AMD EPYC).", "r²SCAN response to a field in VASP, 4 runs (100 atoms): 1,311 to 2,222 s each on 16 vCPUs (AMD EPYC, Intel Xeon).", "r²SCAN+rVV10 force constants in VASP, 4 runs (100 atoms): 555 to 1,522 s each on 16 vCPUs (AMD EPYC, Intel Xeon).", "r²SCAN+rVV10 elastic constants in VASP, 5 runs (100 atoms): 840 to 1,565 s each on 16 vCPUs (AMD EPYC, Intel Xeon).", "HSE06 levels in VASP, 4 runs (100 atoms): 151 to 201 s each on 16 vCPUs (AMD EPYC, Intel Xeon).", "r²SCAN optical spectrum in VASP, 4 runs (100 atoms): 553 to 643 s each on 16 vCPUs (AMD EPYC).", "r²SCAN+rVV10 elastic constants in VASP, with no result: 829 s on 16 vCPUs (Intel Xeon)."]}